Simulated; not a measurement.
{"formula": "Mn2Rh4GaAl", "space_group": "P4/mmm", "property": "relaxed structure and formation energy", "method": {"name": "r²SCAN", "program": "dft", "known_error": "On magnetic metals in our tests, it missed measured formation enthalpies by 0.08 eV per atom and volumes by 2% on average. Its competing phases and elements may have used one too. Put on one zero, their energies agreed within 0.13 meV per atom in nine of ten, but about one magnetic run in fifty ended in another state."}, "notes": ["A learned potential took the relaxation's first steps, and DFT finished it. No distortion of lower symmetry was looked for, except any that an order of spins or orbitals brings, so the crystal may be unstable against one.", "The hull is built from a list of measured and predicted phases of these elements, in the same method. Most of those were relaxed by a learned potential and then loosely by DFT, which in a few left the potential's cell as it was.", "In our tests the cohesive energies of 22 transition metals missed by 0.4 eV per atom on average, and a compound carries its elements' errors in proportion.", "The states at the Fermi level are averaged over about 0.1 eV.", "A label such as Mn1 counts that element's sites, in the structure's order.", "Our list of phases has no other structure of this formula, so none was compared.", "r²SCAN can give a metal moments that are too large, or that the real one lacks, and can choose the wrong order."], "caution": "Some of these results are doubtful; see the notes after them.", "structure": {"cell": {"a": 4.255, "c": 6.022}, "sites": [["Mn", "1a", 0, 0, 0], ["Mn", "1d", 0.5, 0.5, 0.5], ["Rh", "4i", 0, 0.5, 0.2488], ["Ga", "1b", 0, 0, 0.5], ["Al", "1c", 0.5, 0.5, 0]], "relaxed_in": "r²SCAN", "before_relaxation": {"source": "a calculated one from the Open Quantum Materials Database", "space_group": "P4/mmm", "cell": {"a": 4.275, "c": 6.046}, "sites": [["Mn", "1a", 0, 0, 0], ["Mn", "1d", 0.5, 0.5, 0.5], ["Rh", "4i", 0, 0.5, 0.2491], ["Ga", "1b", 0, 0, 0.5], ["Al", "1c", 0.5, 0.5, 0]]}}, "values": {"formation_energy_eV_per_atom": -0.764, "energy_above_hull_meV_per_atom": 0, "cohesive_energy_eV_per_atom": 5.1, "band_gap_eV": 0.0, "states_at_fermi_level_per_eV_per_atom": 0.47, "unenhanced_sommerfeld_coefficient_mJ_per_K2_per_mol_of_atoms": 1.11, "density_g_per_cm3": 9.42, "volume_Å3_per_atom": 13.63, "magnetic_order": "antiferromagnetic", "kind_of_order_is_decided_in_this_method": true, "net_moment_μB_per_formula_unit": 0.0, "dimensions_of_bonding": 3, "is_polar": false, "nearest_neighbours_Å": {"Mn–Rh": 2.6, "Rh–Al": 2.6, "Rh–Ga": 2.61}, "neighbours": {"Mn1": "8 Rh at 2.60 Å, 4 Al at 3.01 Å and 2 Ga at 3.01 Å", "Mn2": "8 Rh at 2.61 Å, 4 Ga at 3.01 Å and 2 Al at 3.01 Å", "Rh": "4 Mn (2 at 2.60 and 2 at 2.61 Å), 2 Al at 2.60 Å, 2 Ga at 2.61 Å and 6 Rh (1 at 3.00, 4 at 3.01 and 1 at 3.02 Å)", "Ga": "8 Rh at 2.61 Å and 6 Mn at 3.01 Å", "Al": "8 Rh at 2.60 Å and 6 Mn at 3.01 Å"}, "lowest_mixture_of_other_formulas": [{"formula": "Rh2MnAl", "space_group": "Fm-3m", "share_of_atoms": 0.5, "formation_energy_eV_per_atom": -0.845, "structure_is_from": "the Materials Project"}, {"formula": "Rh2MnGa", "space_group": "Fm-3m", "share_of_atoms": 0.5, "formation_energy_eV_per_atom": -0.681, "structure_is_from": "the Materials Project"}], "energy_above_that_mixture_meV_per_atom": -1}, "notes_on_the_results": {"notes": ["The formation energy is relative to antiferromagnetic δ-Mn (lower in r²SCAN than its usual form), fcc Rh, α-Ga and fcc Al.", "The relaxed crystal is itself among the listed phases, one from OQMD.", "In its magnetic order, a distortion strains the crystal by up to 0.2%, which is averaged out in the structure that is given."]}, "run_times": {"relaxation_and_ground_state": ["The learned potential PET-OMat, first guess at the structure, which DFT may not use (8 atoms): 9 s on 4 vCPUs (AMD EPYC).", "r²SCAN single point, 9 runs (spin-polarised): from 10 s (8 atoms, 96 k-points) to 46 s (16 atoms, 196 k-points, light settings) on 4 vCPUs (AMD EPYC), summing to 3.6 min.", "r²SCAN single point, 10 runs (spin-polarised): from 9 s (16 atoms, 250 k-points, light settings) to 42 s (32 atoms, 128 k-points, light settings) on 16 vCPUs (AMD EPYC), summing to 3.8 min.", "r²SCAN relaxation, 2 runs (spin-polarised): 18 s (16 atoms, 180 k-points, 5 steps) and 27 s (8 atoms, 360 k-points, 4 steps) on 16 vCPUs.", "r²SCAN single point (8 atoms, 392 k-points, spin-polarised, light settings): 33 s on 4 vCPUs (AMD EPYC).", "r²SCAN single point with band energies (16 atoms, 384 k-points, bands at 299 k-points, spin-polarised): 51 s on 16 vCPUs (AMD EPYC).", "Together these used 1.7 vCPU-hours."]}}